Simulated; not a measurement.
{"layers_of": "B", "formula": "B", "series": "Only the coverage changes.", "face": "Ru(10-15)", "about": "Part of a network of reactions for the thermal atomic layer deposition of Ru on itself. The slab was cut from the crystal at rev-vdW-DF2's lattice (a = 2.711, c = 4.276 Å), and is 7.2 Å thick, with its lowest 50% of atoms held. It has narrow (0001) terraces, between steps of both close-packed sorts. In rev-vdW-DF2's tests of this slab with Cl, CO and an adatom, a finer k-mesh than the energies' moved an energy of adsorption by up to 0.01 eV (0.6%), a wider cell (where the site was the same) by 0.01 eV (0.6%), and more held layers by 0.13 eV (7.0%), where the percentages are of those energies' mean size.", "method": "Plane-wave PAW DFT in our DFT code. rev-vdW-DF2 made the structures and vibrations, from starts that learned potentials proposed, and r²SCAN+rVV10, optB88-vdW and RPBE are single points on those structures. optB88-vdW is close kin to rev-vdW-DF2, so their agreement shows little. RPBE has no dispersion, so it binds large fragments too weakly, to the slab and to each other. A star marks what is adsorbed. Energies are electronic, with no zero-point energy unless they say so. PET-MAD ran with D3 dispersion. The slab is Ru80, with its lowest 40 atoms held, in a cell of 1.35 nm² by 22.5 Å, with a dipole correction. Its k-mesh is 2×2 shifted for structures and 3×3 for energies, which are extrapolated from a Gaussian smearing of 0.2 eV. Each energy had a search for lower electronic states. rev-vdW-DF2's also tested for a magnet, and the other methods have spin only where it found one. Each layer is the lowest that was found with every copy whole and touching the slab, and with no atom of the slab over about 1.8 Å from its site. It has to repeat with the cell, so an order that doesn't fit is missed. Copies may not come within bonding distance, of about 1.25 single bonds, except by metal, Si or B atoms, or as bare P. Nothing here tests a layer against breaking up, or against a compound of the film.", "known_errors": ["Against 9 binding energies of H, O and small molecules on Ru, Rh and Ir, derived from measurements, the mean absolute error was 0.33 eV (29% of the mean size) in rev-vdW-DF2, 0.49 (43%) in r²SCAN+rVV10, 0.33 (29%) in optB88-vdW and 0.29 (25%) in RPBE. In rev-vdW-DF2, all of them were too strong. RPBE's error is mostly that of NH₃ and two alkanes, which it binds too weakly or not at all. In rev-vdW-DF2, 7 differences between them of over 0.2 eV (0.61 on average) were 25% off, and 100% had the right sign. So rev-vdW-DF2 missed our pass mark (0.2 eV and 25%, with differences under 50% off and 85% right in sign). Trends between faces are barely tested. No measured case had a halogen, a precursor or a large ligand, or was on Mo or a compound.", "Against the 7 densest layers seen in vacuum on Ru and Rh, the mean absolute error was 0.10 of a layer (17% of the mean size) in rev-vdW-DF2, 0.14 (23%) in r²SCAN+rVV10, 0.10 (17%) in optB88-vdW and 0.08 (14%) in RPBE. Ours end where one more molecule binds by under 30 kT, partly at assumed temperatures, and Cl's and Br's were 56% and 31% too dense in rev-vdW-DF2, though slow sticking may limit the measured ones. Against 2 measured falls of binding with coverage on Ru, the mean absolute error was 0.18 eV (41% of the mean size) in rev-vdW-DF2, 0.15 (34%) in r²SCAN+rVV10, 0.18 (40%) in optB88-vdW and 0.07 (16%) in RPBE. So rev-vdW-DF2 met our pass mark (20% in the layers, and 0.2 eV and 50% in the falls). No measured case was of a large ligand, or on Mo or a compound.", "For 42 random fragments and faces, a search twice as long from another seed differed by 0.010 eV a copy on average over 216 counts (4% of their mean change with coverage), and 0.24 at worst, where no atom of the slab had moved by over 0.8 Å. Where one had, it was 0.037 eV a copy on average over 69 counts (11% of their mean change with coverage), and 0.23 at worst.", "In 54 random cases with no spin in the narrower cells, VASP's r²SCAN+rVV10 gave the changes in a copy's mean energy with coverage within 0.011 eV of this program's on average (2.4% of their mean size), and 0.05 eV at worst."], "search": "At each count the learned potential PET-MAD began 64 to 128 relaxations, of ordered and random arrangements and of changes to the lowest. Another learned potential also ranked the lowest, with short anneals. DFT relaxed up to 4 of each count, and a lower one may exist.", "reaction": "BH3(g) → B* + 1.5 H2(g)", "how_to_read": "A further copy's energy is the mean for those added since the row before. Structures have z from the clean slab's highest atom. Only the last listed copy vibrates, with everything else still, and it needn't be a typical one.", "clean_face_in_rev-vdW-DF2": {"sides_Å": [[12.57, 0.0], [-1.17, 10.78]], "repeats_of_its_smallest_cell": 4, "work_function_eV": 4.87, "highest_atoms_Å": "Ru 11.09 9.38 -2.29; Ru 11.38 6.69 -2.30; Ru 11.67 3.99 -2.30; Ru 11.97 1.30 -2.30; Ru 3.05 8.51 -1.58; Ru 3.34 5.82 -1.58; Ru 3.63 3.12 -1.58; Ru 3.93 0.43 -1.58; Ru 9.04 7.80 -1.49; Ru 9.34 5.10 -1.49; Ru 9.63 2.41 -1.49; Ru 8.75 10.49 -1.49; Ru 0.99 6.92 -0.91; Ru 1.29 4.23 -0.91; Ru 1.58 1.53 -0.91; Ru 0.70 9.62 -0.91; Ru 6.67 8.90 -0.76; Ru 6.97 6.21 -0.76; Ru 7.26 3.52 -0.76; Ru 7.55 0.82 -0.76; Ru 11.30 8.04 -0.15; Ru 11.60 5.35 -0.15; Ru 11.89 2.65 -0.15; Ru 11.01 10.74 -0.15; Ru 4.74 7.33 0.00; Ru 5.03 4.64 0.00; Ru 5.32 1.94 0.00; Ru 4.44 10.03 0.00"}, "layers": [{"copies": 1, "per_nm²": 0.7, "each_further_copy_eV": {"rev-vdW-DF2": -1.88, "r²SCAN+rVV10": -2.04, "optB88-vdW": -1.67, "RPBE": -1.6, "range": "0.44 eV, 24% of their mean size (0.37 eV without RPBE)", "signs": "agree"}, "in_rev-vdW-DF2": {"copies_by_their_bonds": {"B to 4 Ru": 1}, "bonds_to_the_slab_Å": {"B–Ru": "2.09 to 2.12"}, "mean_bader_charge_e": -0.12, "work_function_eV": 4.93, "largest_move_of_a_slab_atom_Å": 0.07, "the_last_copy's_wavenumbers_cm-1": "372 476 513", "structure_Å": "B 10.46 1.13 -0.08"}}, {"copies": 4, "per_nm²": 3.0, "each_further_copy_eV": {"rev-vdW-DF2": -1.64, "r²SCAN+rVV10": -1.78, "optB88-vdW": -1.4, "RPBE": -1.34, "range": "0.44 eV, 29% of their mean size (0.38 eV without RPBE)", "signs": "agree"}, "mean_of_all_copies_eV": {"rev-vdW-DF2": -1.7, "r²SCAN+rVV10": -1.84, "optB88-vdW": -1.47, "RPBE": -1.4}, "in_rev-vdW-DF2": {"copies_by_their_bonds": {"B to 5 Ru": 4}, "bonds_to_the_slab_Å": {"B–Ru": "2.07 to 2.66"}, "to_the_nearest_other_copy_Å": "2.71", "mean_bader_charge_e": 0.01, "work_function_eV": 5.07, "largest_move_of_a_slab_atom_Å": 0.14, "the_last_copy's_wavenumbers_cm-1": "373 513 524", "structure_Å": "B 10.24 3.84 -0.05; B 9.95 6.53 -0.06; B 10.53 1.14 -0.06; B 9.66 9.23 -0.06"}}, {"copies": 8, "per_nm²": 5.9, "mean_of_all_copies_eV": {"rev-vdW-DF2": -1.7, "r²SCAN+rVV10": -1.79, "optB88-vdW": -1.51, "RPBE": -1.46}, "in_rev-vdW-DF2": {"copies_by_their_bonds": {"B to 4 Ru": 4, "B to 6 Ru": 2, "B to 5 Ru": 2}, "bonds_to_the_slab_Å": {"B–Ru": "2.01 to 2.57"}, "to_the_nearest_other_copy_Å": "1.76 to 4.65", "contacts_of_bonding_length_between_copies": {"B–B": 2}, "copies_under_a_slab_atom": 2, "mean_bader_charge_e": -0.1, "work_function_eV": 5.07, "largest_move_of_a_slab_atom_Å": 1.49, "the_last_copy_is_bonded": "B to 4 Ru", "the_last_copy's_wavenumbers_cm-1": "376 476 494", "structure_Å": "B 10.38 1.14 -0.03; B 5.40 5.05 -0.25; B 2.55 6.12 0.40; B 3.08 2.49 0.40; B 4.81 10.44 -0.25; B 2.49 7.88 0.40; B 3.14 0.73 0.40; B 9.80 6.53 -0.03"}}, {"copies": 12, "per_nm²": 8.9, "mean_of_all_copies_eV": {"rev-vdW-DF2": -1.7, "r²SCAN+rVV10": -1.78, "optB88-vdW": -1.49, "RPBE": -1.45}, "in_rev-vdW-DF2": {"copies_by_their_bonds": {"B to 5 Ru": 8, "B to 4 Ru": 2, "B to 6 Ru": 1, "B to 3 Ru": 1}, "bonds_to_the_slab_Å": {"B–Ru": "2.06 to 2.64"}, "to_the_nearest_other_copy_Å": "1.70 to 2.72", "contacts_of_bonding_length_between_copies": {"B–B": 6}, "copies_under_a_slab_atom": 1, "mean_bader_charge_e": -0.11, "work_function_eV": 5.22, "largest_move_of_a_slab_atom_Å": 1.53, "the_last_copy_is_bonded": "B to 5 Ru", "the_last_copy's_wavenumbers_cm-1": "325 569 683", "structure_Å": "B 2.95 2.53 0.41; B 10.39 1.07 -0.01; B 3.14 0.76 0.44; B 9.79 3.72 0.15; B 2.46 6.12 0.37; B 2.33 7.91 0.40; B 8.81 5.08 0.50; B 5.94 -0.23 -0.32; B 9.46 6.62 0.13; B 5.27 5.49 -0.31; B 5.13 9.21 0.77; B 5.40 3.77 -0.39"}}, {"copies": 16, "per_nm²": 11.8, "mean_of_all_copies_eV": {"rev-vdW-DF2": -1.67, "r²SCAN+rVV10": -1.74, "optB88-vdW": -1.47, "RPBE": -1.41}, "in_rev-vdW-DF2": {"copies_by_their_bonds": {"B to 5 Ru": 8, "B to 4 Ru": 3, "B to 3 Ru": 3, "B to 6 Ru": 2}, "bonds_to_the_slab_Å": {"B–Ru": "2.04 to 2.66"}, "to_the_nearest_other_copy_Å": "1.64 to 2.85", "contacts_of_bonding_length_between_copies": {"B–B": 10}, "copies_under_a_slab_atom": 1, "mean_bader_charge_e": -0.1, "work_function_eV": 5.26, "largest_move_of_a_slab_atom_Å": 1.57, "the_last_copy_is_bonded": "B to 5 Ru", "the_last_copy's_wavenumbers_cm-1": "318 576 691", "structure_Å": "B 2.26 3.00 0.56; B 10.34 1.12 0.01; B 2.80 0.21 0.36; B 9.22 9.36 0.16; B 9.84 3.63 0.15; B 2.45 6.22 0.42; B 2.29 7.96 0.40; B 8.51 7.89 0.54; B 6.20 2.18 0.28; B 8.84 4.92 0.52; B 5.91 0.67 0.89; B 9.49 6.50 0.33; B 5.46 5.29 -0.15; B 4.79 8.99 -0.65; B 5.51 10.04 0.55; B 5.30 3.54 -0.27"}}, {"copies": 20, "per_nm²": 14.8, "mean_of_all_copies_eV": {"rev-vdW-DF2": -1.56, "r²SCAN+rVV10": -1.62, "optB88-vdW": -1.37, "RPBE": -1.31}, "in_rev-vdW-DF2": {"copies_by_their_bonds": {"B to 5 Ru": 8, "B to 3 Ru": 6, "B to 4 Ru": 4, "B to 6 Ru": 2}, "bonds_to_the_slab_Å": {"B–Ru": "1.95 to 2.66"}, "to_the_nearest_other_copy_Å": "1.64 to 2.94", "contacts_of_bonding_length_between_copies": {"B–B": 14}, "copies_under_a_slab_atom": 1, "mean_bader_charge_e": -0.07, "work_function_eV": 5.32, "largest_move_of_a_slab_atom_Å": 1.49, "the_last_copy_is_bonded": "B to 5 Ru", "the_last_copy's_wavenumbers_cm-1": "353 381 701", "structure_Å": "B 5.08 9.72 -0.05; B 9.19 6.61 0.29; B 6.13 4.64 0.49; B 8.27 10.36 0.52; B 8.52 4.99 0.53; B 5.90 0.45 0.74; B 2.65 6.25 0.26; B 2.40 7.97 0.41; B 5.33 3.33 -0.38; B 9.51 3.56 0.22; B 10.04 1.12 0.15; B 6.28 2.00 0.30; B 2.68 0.25 0.40; B 11.84 5.40 -0.80; B 2.54 3.13 0.99; B 0.09 5.85 0.73; B 0.02 4.20 1.26; B 0.94 2.81 1.12; B 5.59 6.07 1.11; B 9.20 9.01 0.17"}}, {"copies": 24, "per_nm²": 17.7, "mean_of_all_copies_eV": {"rev-vdW-DF2": -1.5, "r²SCAN+rVV10": -1.55, "optB88-vdW": -1.32, "RPBE": -1.26}, "in_rev-vdW-DF2": {"copies_by_their_bonds": {"B to 3 Ru": 8, "B to 5 Ru": 7, "B to 4 Ru": 5, "B to 2 Ru": 2, "B to 6 Ru": 2}, "bonds_to_the_slab_Å": {"B–Ru": "1.99 to 2.58"}, "to_the_nearest_other_copy_Å": "1.61 to 1.87", "contacts_of_bonding_length_between_copies": {"B–B": 24}, "copies_under_a_slab_atom": 3, "mean_bader_charge_e": -0.07, "work_function_eV": 5.23, "largest_move_of_a_slab_atom_Å": 1.53, "the_last_copy_is_bonded": "B to 5 Ru", "the_last_copy's_wavenumbers_cm-1": "358 477 757", "structure_Å": "B 2.88 -0.04 0.37; B 9.27 9.21 0.28; B 1.47 8.96 0.63; B 0.32 5.46 0.77; B 8.28 10.59 0.51; B 8.49 7.72 0.55; B 0.72 2.17 1.15; B 9.96 1.34 0.18; B 2.58 7.78 0.91; B 11.88 5.47 -0.71; B 2.15 3.02 0.98; B 0.45 3.82 1.25; B 4.90 8.86 -0.58; B 8.64 4.65 0.93; B 5.90 0.70 0.80; B 5.55 10.07 0.55; B 9.60 3.40 0.24; B 5.88 2.11 -0.21; B 7.07 4.64 1.27; B 5.19 5.31 -0.58; B 5.66 3.59 0.82; B 5.59 5.36 1.25; B 9.30 6.28 0.49; B 2.54 6.12 0.43"}}, {"copies": 28, "per_nm²": 20.7, "mean_of_all_copies_eV": {"rev-vdW-DF2": -1.45, "r²SCAN+rVV10": -1.48, "optB88-vdW": -1.26, "RPBE": -1.19}, "in_rev-vdW-DF2": {"copies_by_their_bonds": {"B to 3 Ru": 8, "B to 4 Ru": 6, "B to 5 Ru": 6, "B to 2 Ru": 4, "B to 6 Ru": 2, "B to 7 Ru": 1, "B to 1 Ru": 1}, "bonds_to_the_slab_Å": {"B–Ru": "2.05 to 2.62"}, "to_the_nearest_other_copy_Å": "1.59 to 1.85", "contacts_of_bonding_length_between_copies": {"B–B": 33}, "copies_under_a_slab_atom": 3, "mean_bader_charge_e": -0.07, "work_function_eV": 5.42, "largest_move_of_a_slab_atom_Å": 1.5, "the_last_copy_is_bonded": "B to 4 Ru", "the_last_copy's_wavenumbers_cm-1": "259 421 863", "structure_Å": "B 7.05 4.78 1.29; B 6.13 2.08 0.14; B 5.16 5.44 -0.52; B 5.26 3.49 -0.41; B 5.87 0.62 0.91; B 5.63 5.61 1.26; B 8.62 5.38 0.79; B 2.28 2.93 0.86; B 9.58 3.92 0.15; B 5.43 9.94 0.58; B 2.56 0.17 0.85; B 2.64 6.19 0.35; B 10.13 1.18 0.38; B 9.25 6.96 0.34; B 0.87 3.76 1.34; B 8.42 10.35 0.57; B 4.83 8.85 -0.67; B 0.98 0.60 1.52; B 0.67 2.15 1.46; B 2.32 7.86 0.88; B 0.28 5.21 0.87; B 11.91 5.31 -0.73; B 9.23 8.97 0.24; B -0.11 6.83 1.28; B -0.04 9.80 1.23; B 0.70 8.30 1.27; B 8.36 3.78 1.47; B 9.16 2.43 0.98"}}, {"copies": 32, "per_nm²": 23.6, "mean_of_all_copies_eV": {"rev-vdW-DF2": -1.4, "r²SCAN+rVV10": -1.43, "optB88-vdW": -1.22, "RPBE": -1.15}, "in_rev-vdW-DF2": {"copies_by_their_bonds": {"B to 2 Ru": 10, "B to 3 Ru": 10, "B to 4 Ru": 4, "B to 6 Ru": 3, "B to 5 Ru": 3, "B to 1 Ru": 1, "B to 7 Ru": 1}, "bonds_to_the_slab_Å": {"B–Ru": "2.06 to 2.62"}, "to_the_nearest_other_copy_Å": "1.60 to 1.94", "contacts_of_bonding_length_between_copies": {"B–B": 46}, "copies_under_a_slab_atom": 3, "mean_bader_charge_e": -0.06, "work_function_eV": 5.26, "largest_move_of_a_slab_atom_Å": 1.56, "the_last_copy_is_bonded": "B to 3 Ru", "the_last_copy's_wavenumbers_cm-1": "425 548 721", "structure_Å": "B 4.43 3.36 2.48; B 6.89 1.69 1.07; B 5.95 0.33 0.67; B 5.67 4.25 2.02; B 2.97 2.89 1.99; B 5.26 3.74 -0.61; B 8.73 3.84 1.16; B 7.18 4.75 1.32; B 8.48 2.05 1.02; B 4.96 9.65 -0.28; B 5.69 5.77 1.11; B 2.96 0.72 0.43; B 2.65 2.81 0.33; B 8.71 5.53 1.13; B 5.22 5.67 -0.66; B 1.23 2.45 1.55; B 10.00 2.74 1.01; B 9.96 1.17 0.23; B 1.09 0.73 1.28; B 8.67 9.60 0.24; B 1.15 10.33 1.55; B 2.20 5.96 0.63; B 2.53 7.72 0.79; B 1.09 8.69 1.32; B 0.22 3.87 1.29; B 0.32 5.57 0.96; B 8.26 7.96 0.62; B 9.66 6.93 1.00; B 9.82 8.60 0.90; B 1.07 7.01 1.34; B 11.83 5.41 -0.66; B 12.19 9.66 1.20"}}], "denser_layers": "The search stopped at our limit of 24 copies a nm². The last rows may lie past any real saturation.", "whether_the_methods_agree_on_further_copies": {"margin_eV": 0.05, "on_each_member's_sign": {"agree": 2, "disagree": 0}, "on_each_pair's_order": {"agree": 1, "disagree": 0}}, "doubts": ["Some of these results are doubtful; see the notes after them."], "notes_on_the_results": {"doubts": ["With 8, 12, 16, 20, 24, 28, 32 in the cell, atoms of the slab move by up to 1.6 Å, which the listed structures don't show. So those energies include a lifting of atoms or a rebuilding of the face, which wasn't searched for itself. They can lie several eV a cell above the lowest, so no further copy's energy is listed between such a row and the next."]}, "run_times": ["a search for a fragment's layers with the learned potential PET-MAD (112 atoms): 5,247 s on 16 vCPUs (AMD EPYC).", "anneals by molecular dynamics, and relaxations with a learned potential, and not DFT, 9 runs (81 to 112 atoms): 75 to 140 s each on one shared H100.", "relaxations with a learned potential, and not DFT, 9 runs (81 to 112 atoms): 1 to 3 s each on one shared H100.", "rev-vdW-DF2 relaxation of a slab in our DFT code, 36 runs (80 to 112 atoms): 45 to 367 s each on 16 vCPUs (AMD EPYC).", "rev-vdW-DF2 single point on a slab in our DFT code, with a search for lower electronic states, 11 runs (80 to 112 atoms): 29 to 723 s each on 16 vCPUs (AMD EPYC).", "r²SCAN+rVV10 single point on a slab in our DFT code, with a search for lower electronic states, 10 runs (80 to 112 atoms): 152 to 407 s each on 16 vCPUs (AMD EPYC).", "optB88-vdW single point on a slab in our DFT code, with a search for lower electronic states, 10 runs (80 to 112 atoms): 54 to 136 s each on 16 vCPUs (AMD EPYC, Intel Xeon).", "RPBE single point on a slab in our DFT code, with a search for lower electronic states, 10 runs (80 to 112 atoms): 33 to 185 s each on 16 vCPUs (AMD EPYC, Intel Xeon).", "rev-vdW-DF2 force constants of an adsorbate by finite differences in our DFT code, 9 runs (81 to 112 atoms): 104 to 279 s each on 16 vCPUs (AMD EPYC, Intel Xeon)."]}